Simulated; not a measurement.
{"formula": "La2IrSi3", "space_group": "Fmmm", "property": "Mössbauer parameters", "of": {"nucleus": "193Ir"}, "method": {"name": "r²SCAN", "program": "dft", "known_error": "These runs use's own PAW data, which differ from the ground state's."}, "notes": ["Spin–orbit coupling is left out, which can move the gradients at and beside Ir. In our tests it moved some heavy elements' by next to nothing, and Bi's in Bi₂Se₃ by over half."], "structure": {"cell": {"a": 8.306, "b": 8.791, "c": 14.34}, "sites": [["La", "8f", 0.25, 0.25, 0.25], ["La", "8h", 0, 0.2469, 0], ["Ir", "8i", 0, 0, 0.1661], ["Si", "8i", 0, 0, 0.3324], ["Si", "16n", 0.25, 0, 0.416]], "relaxed_in": "r²SCAN", "starting_structure": "a calculated one from the Alexandria database"}, "values": {"sites": {"Ir": {"isomer_shift_mm_per_s": 0.72, "quadrupole_splitting_mm_per_s": 7.21, "Vzz_1e21_V_per_m2": 46.7, "asymmetry": 0.07, "Vzz_axis": "along b"}}}, "ground_state": {"method": "r²SCAN", "program": "dft", "energy_above_hull_meV_per_atom": 8, "magnetic_order": "none"}, "notes_on_the_results": {"notes": ["The parameters are for atoms at rest. Velocities are for the γ ray of 73 keV. The splitting has the sign of eQVzz, for the ground level's tabulated quadrupole moment Q of +751 mb (Stone, IAEA, INDC(NDS)-0833, 2021).", "By Löwdin's projections in the DFT code, Ir's d orbitals hold 8.16 electrons, and dxy + dx²−y² − (dxz + dyz)/2 − dz² is −0.14, with z along the axis of Vzz. These counts move charge from anions to cations, so they compare only between sites with like neighbours, and to about 0.03 electron. A positive imbalance makes Vzz more positive, but uneven p orbitals, which aren't counted, often outweigh it.", "The isomer shift is against Ir metal, from the density at the nucleus by a straight line that is fitted to the measured shifts of 7 sites. So few sites make the known error itself unsure, and five of them are complex ions, which we calculated in salts of our own choice.", "The remaining notes are on the crystal's structure and ground state.", "The crystal lies 8 meV per atom above another structure of this formula, one built by analogy with a form of La₂RhSi₃, in space group P6/mmm."]}, "run_times": {"this_property": ["r²SCAN single point with electric field gradients (12 atoms, 768 k-points): 1.7 min on 4 vCPUs (Intel Xeon).", "r²SCAN single point with electric field gradients on a coarser k-mesh as a check (12 atoms, 360 k-points): 84 s on 4 vCPUs (Intel Xeon).", "r²SCAN single point (12 atoms, 360 k-points): 12 s on 16 vCPUs (AMD EPYC).", "Together these used 16 vCPU-minutes."]}}